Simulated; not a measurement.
{"formula": "BiMn2O6", "space_group": "P-31m", "property": "magnetic ordering temperature, exchange couplings and magnons", "method": {"name": "r²SCAN+U (U = 1.7 eV on Mn) fit to collinear orders' energies, with a classical Monte Carlo", "program": "The DFT code and UppASD 6.0.2", "known_error": "On oxides and fluorides with a U it was mostly too low, and came within a quarter of the measured ordering temperature for 7 of 9 in our first test but only 1 of 11 in a second, where it gave 0.1 to 2 times the measured one, and it was far too high for a ferromagnetic iodide."}, "notes": ["These values belong to the calculated collinear order, which may well not be the real one, and another order would have others.", "The couplings are from the energies of collinear orders, with the relaxed crystal held. 16 runs were made, in cells of up to 72 atoms. The k-meshes have 24 to 75 points.", "The Curie–Weiss temperature is much rougher than an ordering temperature, and can have the wrong sign where couplings compete.", "A coupling's neighbours are the number of such pairs that an atom of its first site has, on average.", "With the same couplings, quantum spins S would have mean-field and Curie–Weiss temperatures (S + 1)/S times as large as these classical ones.", "With a U the couplings and magnons may still be too strong. Classical spins order too low, which can hide that in the temperature.", "The values leave out spin–orbit coupling.", "The remaining notes are on the crystal's structure and ground state.", "In our tests on oxides, the gap in r²SCAN with a U missed measured ones by 0.5 eV on average, and was about as often too wide as too narrow.", "r²SCAN+U can choose the wrong magnetic order, or give one to a crystal that really has none."], "caution": "The crystal's structure or ground state is in some doubt; see the notes after the results.", "structure": {"cell": {"a": 4.956, "c": 9.423}, "sites": [["Bi", "1a", 0, 0, 0], ["Bi", "1b", 0, 0, 0.5], ["Mn", "4h", "1/3", "2/3", 0.2579], ["O", "6k", 0.3538, 0, 0.3701], ["O", "6k", 0.3807, 0, 0.8508]], "relaxed_in": "r²SCAN+U (U = 1.7 eV on Mn)", "starting_structure": "a calculated one from the Alexandria database"}, "values": {"neel_temperature_K": null, "mean_field_temperature_K": null, "curie_weiss_temperature_K": 68, "model_keeps_the_order": null, "magnon_bandwidth_meV": null, "mean_spins_with_what_they_induce_μB": {"Mn": 3.0}, "chief_couplings": [{"pair": "Mn–Mn", "distance_Å": 2.86, "neighbours": 3, "spins": "parallel", "J_meV": 13.9}, {"pair": "Mn–Mn", "distance_Å": 4.56, "neighbours": 1, "spins": "opposed", "J_meV": -0.7}, {"pair": "Mn–Mn", "distance_Å": 4.86, "neighbours": 1, "spins": "parallel", "J_meV": -1.1}, {"pair": "Mn–Mn", "distance_Å": 4.96, "neighbours": 6, "spins": "parallel", "J_meV": -1.0}, {"pair": "Mn–Mn", "distance_Å": 5.39, "neighbours": 3, "spins": "opposed", "J_meV": -1.6}, {"pair": "Mn–Mn", "distance_Å": 5.72, "neighbours": 3, "spins": "parallel", "J_meV": -2.1}, {"pair": "Mn–Mn", "distance_Å": 6.74, "neighbours": 3, "spins": "opposed", "J_meV": -1.7}, {"pair": "Mn–Mn", "distance_Å": 6.94, "neighbours": 3, "spins": "parallel", "J_meV": 0.28}, {"pair": "Mn–Mn", "distance_Å": 7.32, "neighbours": 3, "spins": "opposed", "J_meV": -0.25}]}, "ground_state": {"method": "r²SCAN+U", "program": "dft", "energy_above_hull_meV_per_atom": 0, "magnetic_order": "antiferromagnetic"}, "notes_on_the_results": {"notes": ["They are fitted to E = −Σ J e·e over pairs of unit vectors, so a positive J favours parallel spins. There are 10 couplings, out to 7.3 Å, which take in those of longer bonds. Of the couplings, 1 is too small to tell from none, and taken as none. The fit has no separate term for 2 bonds within that reach, the shortest at 6.74 Å, so their couplings are either missing or taken in by others. The fit misses the energies by 0.34 meV per spin, where those energies span 42 meV per spin.", "All of one atom's couplings add up to: Mn +40.3 meV. In such a sum each counts as positive where it favours this order. In the model, parallel spins lie 11 meV per spin above this order, with the structure held.", "Cooled in UppASD, the model ends in another collinear order, 0.26 meV per spin below this order. That gain is 1.3% of the cooled state's energy. In that state the Mn–Mn pairs at 4.86 Å that are parallel in this order have a mean cosine of −1.00, and the Mn–Mn pairs at 6.94 Å that are parallel in this order have a mean cosine of −1.00. The gain is under twice what the fit misses its own energies by, so it doesn't show which state is really lower.", "In a classical Monte Carlo (UppASD) the cooled state orders at 71 K, against 158 K in mean field. Since that state isn't the collinear order that was calculated, neither of its temperatures is given as a value.", "The remaining notes are on the crystal's structure and ground state.", "The crystal's relaxation began in space group P-31m with 9 atoms in the primitive cell, and didn't keep that symmetry.", "Against the structure on which the magnetic orders were first compared, the lowest one's relaxation shifts atoms by up to 0.12 Å.", "The ground state's band edges weren't searched for again with spin–orbit coupling, so its gap with that may be too wide."]}, "run_times": {"this_property": ["r²SCAN+U single point, 16 runs (spin-polarised): from 10 s (36 atoms, 75 k-points) to 47 s (72 atoms, 24 k-points) on 16 vCPUs (AMD EPYC), summing to 7.2 min.", "UppASD, classical Heisenberg Monte Carlo temperature scan with the model's ground state (8 spins and 104 couplings per cell, supercells of some thousands of spins): 59 s on 16 vCPUs (Intel Xeon).", "Together these used 2.2 vCPU-hours."]}}